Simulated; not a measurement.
{"formula": "Ni5CuSi3", "space_group": "P6_3/mcm", "property": "relaxed structure and formation energy", "method": {"name": "r²SCAN", "program": "dft", "known_error": "On alloys and other crystals with few anions or none in our tests, it missed measured formation enthalpies by 0.05 eV per atom and volumes by 1.5% on average. Its competing phases and elements may have used any of our builds. Put on one zero, their energies agreed within 0.13 meV per atom in nine of ten, but about one magnetic run in fifty ended in another state."}, "notes": ["A learned potential took the relaxation's first steps, and DFT finished it. No distortion of lower symmetry was looked for, except any that an order of spins or orbitals brings, so the crystal may be unstable against one.", "The hull is built from a list of measured and predicted phases of these elements, in the same method. Most of those were relaxed by a learned potential and then loosely by DFT, which in a few left the potential's cell as it was.", "In our tests the cohesive energies of 22 transition metals missed by 0.4 eV per atom on average, and a compound carries its elements' errors in proportion.", "The states at the Fermi level are averaged over about 0.1 eV.", "A label such as Ni1 counts that element's sites, in the structure's order.", "The formation energy is relative to ferromagnetic fcc Ni, fcc Cu and diamond Si.", "Our list of phases has no other structure of this formula, so none was compared."], "values": {"formation_energy_eV_per_atom": -0.424, "energy_above_hull_meV_per_atom": 37, "cohesive_energy_eV_per_atom": 5.0, "band_gap_eV": 0.0, "states_at_fermi_level_per_eV_per_atom": 0.39, "unenhanced_sommerfeld_coefficient_mJ_per_K2_per_mol_of_atoms": 0.93, "density_g_per_cm3": 7.53, "volume_Å3_per_atom": 10.81, "magnetic_order": "none", "dimensions_of_bonding": 3, "is_polar": false, "nearest_neighbours_Å": {"Ni–Si": 2.23, "Ni–Cu": 2.46, "Ni–Ni": 2.46}, "neighbours": {"Ni1": "8 Ni (2 at 2.46 and 6 at 2.62 Å) and 6 Si at 2.51 Å", "Ni2": "5 Si (1 at 2.23, 2 at 2.28 and 2 at 2.48 Å), 2 Cu at 2.46 Å and 4 Ni at 2.62 Å", "Cu": "6 Ni at 2.46 Å, 2 Cu at 2.46 Å and 6 Si at 2.69 Å", "Si": "9 Ni at 2.23 to 2.51 Å and 2 Cu at 2.69 Å"}, "shortest_distances_of_other_pairs_Å": {"Si–Si": 3.15}, "lowest_mixture_of_other_formulas": [{"formula": "Ni2Si", "space_group": "Pnma", "share_of_atoms": 0.75, "formation_energy_eV_per_atom": -0.529, "structure_is_from": "the Materials Project"}, {"formula": "Cu4Si", "space_group": "P2_13", "share_of_atoms": 0.139, "formation_energy_eV_per_atom": -0.081, "structure_is_from": "our own calculations"}, {"formula": "NiSi", "space_group": "Pnma", "share_of_atoms": 0.111, "formation_energy_eV_per_atom": -0.475, "structure_is_from": "the Materials Project"}], "energy_above_that_mixture_meV_per_atom": 37}, "structure": {"cell": {"a": 6.753, "c": 4.927}, "sites": [["Ni", "4d", "1/3", "2/3", 0], ["Ni", "6g", 0.3159, 0, 0.25], ["Cu", "2b", 0, 0, 0], ["Si", "6g", 0.6455, 0, 0.25]], "relaxed_in": "r²SCAN", "before_relaxation": {"source": "a calculated one from the Alexandria database", "space_group": "P6_3/mcm", "cell": {"a": 6.833, "c": 4.972}, "sites": [["Ni", "4d", "1/3", "2/3", 0], ["Ni", "6g", 0.3144, 0, 0.25], ["Cu", "2b", 0, 0, 0], ["Si", "6g", 0.6438, 0, 0.25]]}}, "notes_on_the_results": {"notes": ["The relaxed crystal is itself among the listed phases, one from Alexandria.", "No lower state came from starting with parallel or opposed spins."]}, "run_times": {"relaxation_and_ground_state": ["The learned potential PET-OMat, first guess at the structure, which DFT may not use (18 atoms): 10 s on 4 vCPUs (AMD EPYC).", "r²SCAN single point, 10 runs (18 atoms): from 9 s (216 k-points, light settings) to 71 s (189 k-points, spin-polarised, light settings) on 4 vCPUs, summing to 4.7 min.", "r²SCAN single point, 2 runs (36 atoms, 108 k-points, spin-polarised, light settings): 31 s each on 16 vCPUs (AMD EPYC).", "r²SCAN relaxation (18 atoms, 288 k-points, 6 steps): 25 s on 4 vCPUs (Intel Xeon 6975P-C).", "r²SCAN relaxation (18 atoms, 640 k-points, 4 steps): 13 s on 16 vCPUs (AMD EPYC).", "r²SCAN single point with band energies (18 atoms, 288 k-points, bands at 116 k-points): 16 s on 16 vCPUs (AMD EPYC).", "Together these used 45 vCPU-minutes."]}}